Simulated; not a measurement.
{"formula": "BaCa(BO3)F", "space_group": "Cm", "property": "electric field gradients and quadrupole couplings", "method": {"name": "r²SCAN", "program": "dft", "known_error": "In our tests on 74 crystals, 83 quadrupole couplings of various elements lay typically 10% from the measured ones, and within 25% four times in five, though small ones can be far off."}, "notes": ["The gradients are for atoms at rest. Vzz is the tensor's principal value of largest size. A coupling is the size of eQVzz/h, for the isotope's tabulated quadrupole moment Q (Stone, IAEA, INDC(NDS)-0833, 2021). A site's number counts its element's sites in the structure's order.", "The remaining notes are on the crystal's structure and ground state.", "The gap in r²SCAN is typically 20 to 30% too narrow, by our tests."], "caution": "Some of these results are doubtful; see the notes after them.", "structure": {"cell": {"a": 8.764, "b": 15.894, "c": 4.416, "beta": 90.69}, "sites": [["Ba", "2a", 0, 0, 0], ["Ba", "4b", 0.0787, 0.3494, 0.9376], ["Ca", "2a", 0.3355, 0, 0.4914], ["Ca", "4b", 0.4087, 0.3056, 0.4378], ["B", "2a", 0.7095, 0, 0.4639], ["B", "4b", 0.2193, 0.1629, 0.4528], ["O", "2a", 0.5913, 0, 0.6677], ["O", "4b", 0.1203, 0.0951, 0.4674], ["O", "4b", 0.1611, 0.244, 0.4467], ["O", "4b", 0.2697, 0.4252, 0.3629], ["O", "4b", 0.3756, 0.1508, 0.4449], ["F", "2a", 0.3105, 0, 0.9903], ["F", "4b", 0.4001, 0.3069, 0.9363]], "relaxed_in": "r²SCAN", "starting_structure": "a calculated one from the Materials Project"}, "values": {"sites": {"Ba1": {"Vzz_1e21_V_per_m2": -11.4, "asymmetry": 0.08, "isotope": "137Ba", "quadrupole_coupling_size_MHz": 64.8, "highest_NQR_line_MHz": 32.4}, "Ba2": {"Vzz_1e21_V_per_m2": -11.2, "asymmetry": 0.78, "isotope": "137Ba", "quadrupole_coupling_size_MHz": 64.1, "highest_NQR_line_MHz": 35.1}, "Ca1": {"Vzz_1e21_V_per_m2": 1.99, "asymmetry": 0.85, "isotope": "43Ca", "quadrupole_coupling_size_MHz": 1.96, "highest_NQR_line_MHz": 0.388}, "Ca2": {"Vzz_1e21_V_per_m2": -1.54, "asymmetry": 0.48, "isotope": "43Ca", "quadrupole_coupling_size_MHz": 1.52, "highest_NQR_line_MHz": 0.318}, "B1": {"Vzz_1e21_V_per_m2": 2.69, "asymmetry": 0.0, "Vzz_axis": "at 89° to its shortest bond (to O)", "isotope": "11B", "quadrupole_coupling_size_MHz": 2.64, "highest_NQR_line_MHz": 1.32}, "B2": {"Vzz_1e21_V_per_m2": 2.68, "asymmetry": 0.01, "Vzz_axis": "along c", "isotope": "11B", "quadrupole_coupling_size_MHz": 2.63, "highest_NQR_line_MHz": 1.31}, "O1": {"Vzz_1e21_V_per_m2": -6.55, "asymmetry": 0.37, "isotope": "17O", "quadrupole_coupling_size_MHz": 4.06, "highest_NQR_line_MHz": 1.19}, "O2": {"Vzz_1e21_V_per_m2": -5.42, "asymmetry": 0.68, "isotope": "17O", "quadrupole_coupling_size_MHz": 3.36, "highest_NQR_line_MHz": 0.937}, "O3": {"Vzz_1e21_V_per_m2": -5.59, "asymmetry": 0.58, "isotope": "17O", "quadrupole_coupling_size_MHz": 3.46, "highest_NQR_line_MHz": 0.981}, "O4": {"Vzz_1e21_V_per_m2": -5.68, "asymmetry": 0.48, "isotope": "17O", "quadrupole_coupling_size_MHz": 3.51, "highest_NQR_line_MHz": 1.01}, "O5": {"Vzz_1e21_V_per_m2": -5.11, "asymmetry": 0.71, "isotope": "17O", "quadrupole_coupling_size_MHz": 3.16, "highest_NQR_line_MHz": 0.878}, "F1": {"Vzz_1e21_V_per_m2": 0.89, "asymmetry": 0.19}, "F2": {"Vzz_1e21_V_per_m2": 1.03, "asymmetry": 0.51}}}, "ground_state": {"method": "r²SCAN", "program": "dft", "energy_above_hull_meV_per_atom": 7, "magnetic_order": "none"}, "notes_on_the_results": {"notes": ["By Löwdin's projections, B1's p orbital along the axis of Vzz holds 0.58 electrons, and the two across it 0.65 each on average; B2's p orbital along the axis of Vzz holds 0.55 electrons, and the two across it 0.65 each on average. These counts move charge from anions to cations, so they compare only between sites with like neighbours, and to about 0.03 electron. In our tests an imbalance of under 0.2 electron followed the gradient poorly.", "Where the asymmetry is near 1, Vzz's sign and axis say little.", "The remaining notes are on the crystal's structure and ground state.", "The crystal's relaxation began in space group P1 with 21 atoms in the primitive cell, and ended within 0.03 Å of the higher symmetry of space group Cm."]}, "run_times": {"this_property": ["r²SCAN single point with electric field gradients (21 atoms, 144 k-points): 21 s on 16 vCPUs (AMD EPYC).", "r²SCAN single point (21 atoms, 144 k-points): 22 s on 16 vCPUs (AMD EPYC).", "Together these used 11 vCPU-minutes."]}}